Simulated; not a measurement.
{"series": "Ions by the loss of NH2 from SiH₃₋ₙ(NH2)ₙ, in the gas", "what_changes": "the number of H ligands that NH2 replaces, n", "about": "These values are gathered from the members' own records, and the series may have further members that aren't given here. A pair of members is compared in the methods that have both. The methods disagree on it if two put it in opposite orders, each by more than any stated margin, and it's otherwise too close to tell if one is within that margin. Signs are counted likewise. A percentage is null where the mean size is within the margin. Agreement between methods doesn't show that they're right.", "quantities": [{"quantity": "the threshold at 0 K of dissociative attachment, with the electron on what is lost, in eV", "methods_and_checks": ["A threshold is the least energy that an electron has to bring for the parts at rest, with no barrier or resonance calculated, and a negative one means that the step gives out energy. Single points in PySCF, in a triple-zeta basis with diffuse functions (quadruple zeta for CCSD(T)), on ωB97X-D3(BJ) structures, with a shared spin–orbit shift and, unless the value is vertical, zero-point energy. A member may never have been made. Each ion has the lowest form that any start reached. Other isomers weren't searched for, and may lie lower. Thresholds of attachment aren't checked against measurements."], "members": [{"member": "e⁻ + SiH2(NH2) → SiH2 + NH2⁻", "ωB97M-V": 2.68, "PBE0-D3(BJ)": 3.03, "r²SCAN-D4": 3.11, "B2GP-PLYP-D3(BJ)": 2.85, "CCSD(T)": 2.68}, {"member": "e⁻ + SiH(NH2)2 → SiH(NH2) + NH2⁻", "ωB97M-V": 1.99, "PBE0-D3(BJ)": 2.33, "r²SCAN-D4": 2.37, "B2GP-PLYP-D3(BJ)": 2.16, "CCSD(T)": 2.01}, {"member": "e⁻ + Si(NH2)3 → Si(NH2)2 + NH2⁻", "ωB97M-V": 1.6, "PBE0-D3(BJ)": 1.94, "r²SCAN-D4": 1.97, "B2GP-PLYP-D3(BJ)": 1.76, "CCSD(T)": 1.64}], "agreement": {"margin": 0.05, "all methods": {"on_each_member's_sign": {"agree": 3, "disagree": 0}, "on_each_pair's_order": {"agree": 3, "disagree": 0}}, "PBE0-D3(BJ) against ωB97M-V": {"on_each_member's_sign": {"agree": 3, "disagree": 0}, "on_each_pair's_order": {"agree": 3, "disagree": 0}, "mean_difference": 0.343, "mean_absolute_difference_as_percent_of_the_mean_size": 16.4, "mean_absolute_difference_in_changes_between_members_as_percent_of_their_mean_size": 0.9}, "r²SCAN-D4 against ωB97M-V": {"on_each_member's_sign": {"agree": 3, "disagree": 0}, "on_each_pair's_order": {"agree": 3, "disagree": 0}, "mean_difference": 0.393, "mean_absolute_difference_as_percent_of_the_mean_size": 18.8, "mean_absolute_difference_in_changes_between_members_as_percent_of_their_mean_size": 5.6}, "B2GP-PLYP-D3(BJ) against ωB97M-V": {"on_each_member's_sign": {"agree": 3, "disagree": 0}, "on_each_pair's_order": {"agree": 3, "disagree": 0}, "mean_difference": 0.167, "mean_absolute_difference_as_percent_of_the_mean_size": 8.0, "mean_absolute_difference_in_changes_between_members_as_percent_of_their_mean_size": 0.9}, "CCSD(T) against ωB97M-V": {"on_each_member's_sign": {"agree": 3, "disagree": 0}, "on_each_pair's_order": {"agree": 3, "disagree": 0}, "mean_difference": 0.02, "mean_absolute_difference_as_percent_of_the_mean_size": 1.0, "mean_absolute_difference_in_changes_between_members_as_percent_of_their_mean_size": 3.7}}}, {"quantity": "the threshold at 0 K of dissociative ionisation, in eV", "methods_and_checks": ["A threshold is the least energy that an electron has to bring for the parts at rest, with no barrier or resonance calculated, and a negative one means that the step gives out energy. Single points in PySCF, in a triple-zeta basis with diffuse functions (quadruple zeta for CCSD(T)), on ωB97X-D3(BJ) structures, with a shared spin–orbit shift and, unless the value is vertical, zero-point energy. A member may never have been made. Each ion has the lowest form that any start reached. Other isomers weren't searched for, and may lie lower. The check that follows covers only the members that are marked as within it. On 16 measured thresholds of dissociative ionisation (of halomethanes, three hydrides and three carbonyls), ωB97M-V is off by a mean of 0.25 eV (2.1%), which passes the limit of 3% that was set beforehand, as do its trends."], "members": [{"member": "e⁻ + SiH2(NH2) → SiH2⁺ + NH2 + 2 e⁻", "ωB97M-V": 12.4, "PBE0-D3(BJ)": 12.5, "r²SCAN-D4": 12.51, "B2GP-PLYP-D3(BJ)": 12.39, "CCSD(T)": 12.51}, {"member": "e⁻ + SiH(NH2)2 → SiH(NH2)⁺ + NH2 + 2 e⁻", "ωB97M-V": 11.14, "PBE0-D3(BJ)": 11.2, "r²SCAN-D4": 11.13, "B2GP-PLYP-D3(BJ)": 11.14, "CCSD(T)": 11.22}, {"member": "e⁻ + Si(NH2)3 → Si(NH2)2⁺ + NH2 + 2 e⁻", "ωB97M-V": 10.55, "PBE0-D3(BJ)": 10.56, "r²SCAN-D4": 10.48, "B2GP-PLYP-D3(BJ)": 10.54, "CCSD(T)": 10.63}], "agreement": {"margin": 0.05, "all methods": {"on_each_member's_sign": {"agree": 3, "disagree": 0}, "on_each_pair's_order": {"agree": 3, "disagree": 0}}, "PBE0-D3(BJ) against ωB97M-V": {"on_each_member's_sign": {"agree": 3, "disagree": 0}, "on_each_pair's_order": {"agree": 3, "disagree": 0}, "mean_difference": 0.0567, "mean_absolute_difference_as_percent_of_the_mean_size": 0.5, "mean_absolute_difference_in_changes_between_members_as_percent_of_their_mean_size": 4.9}, "r²SCAN-D4 against ωB97M-V": {"on_each_member's_sign": {"agree": 3, "disagree": 0}, "on_each_pair's_order": {"agree": 3, "disagree": 0}, "mean_difference": 0.01, "mean_absolute_difference_as_percent_of_the_mean_size": 0.6, "mean_absolute_difference_in_changes_between_members_as_percent_of_their_mean_size": 9.7}, "B2GP-PLYP-D3(BJ) against ωB97M-V": {"on_each_member's_sign": {"agree": 3, "disagree": 0}, "on_each_pair's_order": {"agree": 3, "disagree": 0}, "mean_difference": -0.00667, "mean_absolute_difference_as_percent_of_the_mean_size": 0.1, "mean_absolute_difference_in_changes_between_members_as_percent_of_their_mean_size": 0.5}, "CCSD(T) against ωB97M-V": {"on_each_member's_sign": {"agree": 3, "disagree": 0}, "on_each_pair's_order": {"agree": 3, "disagree": 0}, "mean_difference": 0.09, "mean_absolute_difference_as_percent_of_the_mean_size": 0.8, "mean_absolute_difference_in_changes_between_members_as_percent_of_their_mean_size": 1.6}}}, {"quantity": "the threshold at 0 K of dissociative attachment, with the electron on what remains, in eV", "methods_and_checks": ["A threshold is the least energy that an electron has to bring for the parts at rest, with no barrier or resonance calculated, and a negative one means that the step gives out energy. Single points in PySCF, in a triple-zeta basis with diffuse functions (quadruple zeta for CCSD(T)), on ωB97X-D3(BJ) structures, with a shared spin–orbit shift and, unless the value is vertical, zero-point energy. A member may never have been made. Each ion has the lowest form that any start reached. Other isomers weren't searched for, and may lie lower. Thresholds of attachment aren't checked against measurements."], "members": [{"member": "e⁻ + SiH2(NH2) → SiH2⁻ + NH2", "ωB97M-V": 2.37, "PBE0-D3(BJ)": 2.33, "r²SCAN-D4": 2.26, "B2GP-PLYP-D3(BJ)": 2.47, "CCSD(T)": 2.34}, {"member": "e⁻ + SiH(NH2)2 → SiH(NH2)⁻ + NH2", "ωB97M-V": 2.82, "PBE0-D3(BJ)": 2.8, "r²SCAN-D4": 2.75, "B2GP-PLYP-D3(BJ)": 2.91, "CCSD(T)": 2.8}], "agreement": {"margin": 0.05, "all methods": {"on_each_member's_sign": {"agree": 2, "disagree": 0}, "on_each_pair's_order": {"agree": 1, "disagree": 0}}, "PBE0-D3(BJ) against ωB97M-V": {"on_each_member's_sign": {"agree": 2, "disagree": 0}, "on_each_pair's_order": {"agree": 1, "disagree": 0}, "mean_difference": -0.03, "mean_absolute_difference_as_percent_of_the_mean_size": 1.2, "mean_absolute_difference_in_changes_between_members_as_percent_of_their_mean_size": 4.4}, "r²SCAN-D4 against ωB97M-V": {"on_each_member's_sign": {"agree": 2, "disagree": 0}, "on_each_pair's_order": {"agree": 1, "disagree": 0}, "mean_difference": -0.09, "mean_absolute_difference_as_percent_of_the_mean_size": 3.5, "mean_absolute_difference_in_changes_between_members_as_percent_of_their_mean_size": 8.9}, "B2GP-PLYP-D3(BJ) against ωB97M-V": {"on_each_member's_sign": {"agree": 2, "disagree": 0}, "on_each_pair's_order": {"agree": 1, "disagree": 0}, "mean_difference": 0.095, "mean_absolute_difference_as_percent_of_the_mean_size": 3.7, "mean_absolute_difference_in_changes_between_members_as_percent_of_their_mean_size": 2.2}, "CCSD(T) against ωB97M-V": {"on_each_member's_sign": {"agree": 2, "disagree": 0}, "on_each_pair's_order": {"agree": 1, "disagree": 0}, "mean_difference": -0.025, "mean_absolute_difference_as_percent_of_the_mean_size": 1.0, "mean_absolute_difference_in_changes_between_members_as_percent_of_their_mean_size": 2.2}}}]}